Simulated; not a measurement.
{"material": "amorphous B₀.₆Al₀.₄O₁.₅ on GaN", "family": "amorphous insulators on GaN and silicon carbide", "design": {"channel": "GaN", "host": "B", "guest": "Al", "share": 0.4, "nitrogen": 0}, "what": "one cell of amorphous B₀.₆Al₀.₄O₁.₅", "formula": "Al20B30O75", "method": "Quenched from the melt with the learned potential PET-MAD, which also gave the vibrations, and relaxed with its cell in r²SCAN (our DFT code). The gap with vibrations is from one snapshot, so its difference from the gap at rest is noisy. A gap is at Γ. It passes over one filled level for every 20 anions, and up to as many empty ones that are spread over fewer than ten atoms. The optical permittivity is from r²SCAN in VASP.", "check_against_measurements": {"summary": "Barriers for holes were compared with 18 photoemission values from three groups, mostly of simple oxides on GaN. A change of insulator within one group's values was 0.63 eV off, against 1.03 eV for predicting no change, but among the metal oxides alone it was hardly better than predicting no change. Barriers for electrons failed the same check (1.6 eV off, no better than no change), and oxynitrides, the interface's own dipole and the other properties are unchecked.", "properties": {"barrier for holes": {"bar": "missed, with an error in a change of 0.63 eV, where 0.5 was allowed and predicting no change gives 1.03", "least_change_taken_as_resolved": "0.65 eV"}}, "failed": {"barrier for electrons": "an error in a change of 1.63 eV, against a bar of 0.50 and 1.60 for predicting no change"}}, "known_limit": "Against 12 measured cases on GaN and SiC, ten of this method's conduction edges were within about 0.8 eV, as often high as low. MgO's was about 3 eV too low, and that of an oxide of Al and Ti 1.5 eV too high. So a change in the barrier for electrons between insulators was no better than predicting none.", "caveats": ["By our own rule, a cell is partly crystallised if its cations' strongest Bragg peak is over half a perfect crystal's. Glassy ones have 0.15 to 0.4 of it, and some lie between.", "The hybrid's gaps of these glasses can miss those of real films by about 2 eV either way. Silica's is 9.9 eV against a measured 8.9 (Afanas'ev and Stesmans, 2000), and MgO's barriers on GaN are 2.3 eV for holes and 0.1 for electrons, against a measured 1.2 and 2.8 (Supardan and colleagues, 2019)."], "quench_ps": 14.1, "partly_crystallised": false, "density_g_cm3": 2.1, "optical_permittivity_zz": 2.191, "gap_ev": {"r2scan": 5.342, "hse06": 6.46, "dielectric_dependent_pbe0": 9.324, "dielectric_dependent_pbe0_with_vibrations": 8.82}, "cations": {"Al": {"anions_around": 4.25, "median_bond_angstrom": 1.78}, "B": {"anions_around": 3.033, "median_bond_angstrom": 1.371}}, "largest_force_left_ev_angstrom": 0.026, "structure_from_learned_potential": {"lattice_angstrom": [[11.791, 0.0, 0.0], [0.0, 11.791, 0.0], [0.0, 0.0, 11.791]], "sites_fractional": [["B", 0.5032, 0.1264, 0.0418], ["O", 0.7149, 0.4144, 0.4844], ["O", 0.4054, 0.5624, 0.4062], ["O", 0.7869, 0.4252, 0.9896], ["O", 0.4514, 0.6097, 0.2138], ["O", 0.7386, 0.805, 0.4722], ["O", 0.6731, 0.6629, 0.305], ["B", 0.7958, 0.6938, 0.2946], ["O", 0.9622, 0.861, 0.8879], ["O", 0.6515, 0.1348, 0.2911], ["O", 0.2763, 0.9357, 0.8467], ["O", 0.4962, 0.1328, 0.5897], ["O", 0.1079, 0.3009, 0.3624], ["O", 0.5022, 0.7918, 0.4231], ["B", 0.9945, 0.7712, 0.9552], ["O", 0.105, 0.0616, 0.7383], ["B", 0.4502, 0.8876, 0.3983], ["Al", 0.4113, 0.3843, 0.6531], ["B", 0.1377, 0.4067, 0.3929], ["B", 0.6089, 0.372, 0.5042], ["O", 0.2038, 0.4425, 0.4737], ["B", 0.0989, 0.9827, 0.6456], ["B", 0.2677, 0.1515, 0.2987], ["Al", 0.6137, 0.6015, 0.1739], ["B", 0.3754, 0.5661, 0.2984], ["B", 0.8175, 0.4951, 0.08], ["Al", 0.2934, 0.5555, 0.5146], ["O", 0.8701, 0.6224, 0.3371], ["O", 0.995, 0.1493, 0.4345], ["Al", 0.7993, 0.2433, 0.753], ["Al", 0.1761, 0.6453, 0.044], ["Al", 0.2794, 0.2127, 0.0516], ["O", 0.7574, 0.6033, 0.084], ["O", 0.9925, 0.9846, 0.606], ["B", 0.7995, 0.3543, 0.43], ["B", 0.8953, 0.9534, 0.9078], ["Al", 0.5859, 0.0492, 0.6761], ["O", 0.1868, 0.9006, 0.2594], ["O", 0.268, 0.9586, 0.0475], ["O", 0.1037, 0.7544, 0.9776], ["B", 0.424, 0.6434, 0.1002], ["O", 0.7783, 0.2296, 0.4254], ["Al", 0.4428, 0.2059, 0.4591], ["O", 0.7786, 0.0018, 0.4755], ["B", 0.7778, 0.8929, 0.2248], ["O", 0.7199, 0.759, 0.9598], ["Al", 0.9328, 0.4978, 0.2981], ["O", 0.2403, 0.1346, 0.181], ["O", 0.6645, 0.1387, 0.7688], ["O", 0.1209, 0.6373, 0.183], ["B", 0.7978, 0.6943, 0.0092], ["Al", 0.3414, 0.9538, 0.7157], ["O", 0.74, 0.3719, 0.7156], ["Al", 0.8668, 0.116, 0.4936], ["Al", 0.6244, 0.7183, 0.4441], ["O", 0.2231, 0.6835, 0.5094], ["O", 0.611, 0.457, 0.1696], ["O", 0.6646, 0.9035, 0.2271], ["O", 0.5853, 0.1125, 0.959], ["B", 0.4023, 0.1936, 0.6597], ["O", 0.4951, 0.0392, 0.1257], ["O", 0.897, 0.3957, 0.3978], ["Al", 0.4109, 0.9123, 0.0847], ["B", 0.2923, 0.8766, 0.2888], ["O", 0.5636, 0.727, 0.7842], ["O", 0.8567, 0.9763, 0.016], ["O", 0.8879, 0.4636, 0.1605], ["O", 0.2371, 0.1168, 0.9317], ["B", 0.7083, 0.2215, 0.3278], ["Al", 0.5296, 0.8287, 0.6661], ["O", 0.9471, 0.2356, 0.7981], ["O", 0.4848, 0.8602, 0.9752], ["O", 0.4946, 0.9903, 0.376], ["O", 0.4941, 0.9579, 0.747], ["O", 0.1963, 0.9249, 0.6184], ["B", 0.6618, 0.3584, 0.179], ["O", 0.3579, 0.515, 0.6404], ["O", 0.8679, 0.0241, 0.8229], ["Al", 0.2106, 0.157, 0.7846], ["O", 0.7116, 0.3255, 0.2773], ["B", 0.0912, 0.1895, 0.3936], ["O", 0.1823, 0.1182, 0.3707], ["O", 0.5878, 0.6884, 0.5972], ["B", 0.7345, 0.3235, 0.9968], ["O", 0.1431, 0.2838, 0.7841], ["O", 0.3249, 0.8808, 0.4056], ["O", 0.3829, 0.8579, 0.2193], ["B", 0.1331, 0.4064, 0.9829], ["O", 0.6429, 0.9247, 0.605], ["B", 0.9161, 0.9931, 0.1142], ["O", 0.3262, 0.6662, 0.0544], ["O", 0.1505, 0.5175, 0.98], ["Al", 0.5739, 0.7545, 0.9392], ["O", 0.5327, 0.6523, 0.0495], ["O", 0.0341, 0.3625, 0.9313], ["B", 0.0409, 0.2968, 0.8381], ["O", 0.0272, 0.0231, 0.1123], ["O", 0.5495, 0.3058, 0.4361], ["O", 0.8488, 0.161, 0.6349], ["O", 0.676, 0.2861, 0.0875], ["O", 0.6408, 0.5445, 0.7393], ["O", 0.3222, 0.1069, 0.6978], ["O", 0.8257, 0.7864, 0.2341], ["O", 0.7335, 0.2484, 0.9044], ["B", 0.726, 0.9103, 0.5148], ["Al", 0.5778, 0.0167, 0.2555], ["O", 0.0859, 0.4915, 0.3149], ["B", 0.5984, 0.645, 0.7053], ["Al", 0.2655, 0.8158, 0.5356], ["O", 0.3843, 0.8354, 0.6262], ["Al", 0.9523, 0.0854, 0.72], ["O", 0.4316, 0.2702, 0.7476], ["O", 0.9117, 0.6964, 0.9981], ["O", 0.5673, 0.4059, 0.6122], ["B", 0.6516, 0.1622, 0.8826], ["O", 0.8549, 0.9806, 0.2125], ["O", 0.4256, 0.2076, 0.038], ["B", 0.6562, 0.44, 0.6905], ["B", 0.259, 0.9986, 0.9364], ["Al", 0.1616, 0.0003, 0.1564], ["O", 0.3567, 0.2685, 0.566], ["O", 0.3705, 0.1848, 0.3318], ["B", 0.1625, 0.5591, 0.2503], ["O", 0.205, 0.3332, 0.0373], ["O", 0.274, 0.5271, 0.2572]]}, "structure_after_r2scan": {"lattice_angstrom": [[11.552, -0.097, 0.027], [-0.097, 12.005, -0.185], [0.027, -0.185, 11.772]], "sites_fractional": [["B", 0.5059, 0.123, 0.0471], ["O", 0.7166, 0.4134, 0.4923], ["O", 0.4164, 0.5689, 0.4074], ["O", 0.7861, 0.4278, 0.9907], ["O", 0.4561, 0.6171, 0.214], ["O", 0.7413, 0.8105, 0.4677], ["O", 0.6769, 0.6674, 0.304], ["B", 0.8015, 0.7001, 0.2963], ["O", 0.9676, 0.8521, 0.8853], ["O", 0.6539, 0.138, 0.2862], ["O", 0.2727, 0.9376, 0.8435], ["O", 0.4973, 0.1327, 0.5903], ["O", 0.1057, 0.3031, 0.3576], ["O", 0.5031, 0.7988, 0.4194], ["B", 0.0004, 0.7645, 0.9502], ["O", 0.0992, 0.059, 0.7381], ["B", 0.4484, 0.8908, 0.3973], ["Al", 0.4035, 0.3798, 0.6539], ["B", 0.1386, 0.408, 0.3886], ["B", 0.6091, 0.368, 0.5105], ["O", 0.2096, 0.4419, 0.4688], ["B", 0.0931, 0.9791, 0.6446], ["B", 0.2681, 0.154, 0.2978], ["Al", 0.6173, 0.6043, 0.1726], ["B", 0.3825, 0.5735, 0.3004], ["B", 0.8183, 0.4982, 0.0815], ["Al", 0.2987, 0.5555, 0.5141], ["O", 0.8765, 0.631, 0.3388], ["O", 0.998, 0.1607, 0.4512], ["Al", 0.7944, 0.2473, 0.7535], ["Al", 0.1738, 0.6388, 0.0445], ["Al", 0.2796, 0.2113, 0.0538], ["O", 0.7602, 0.605, 0.0842], ["O", 0.9854, 0.9796, 0.6037], ["B", 0.802, 0.3581, 0.4325], ["B", 0.8949, 0.9399, 0.9047], ["Al", 0.5861, 0.0502, 0.6743], ["O", 0.1817, 0.9095, 0.2582], ["O", 0.2685, 0.961, 0.0449], ["O", 0.1113, 0.7471, 0.9735], ["B", 0.4258, 0.6433, 0.0995], ["O", 0.7821, 0.235, 0.4223], ["Al", 0.4443, 0.1991, 0.4592], ["O", 0.7744, 0.0069, 0.4668], ["B", 0.781, 0.8932, 0.2264], ["O", 0.7233, 0.751, 0.9553], ["Al", 0.9324, 0.5044, 0.3008], ["O", 0.2364, 0.1366, 0.181], ["O", 0.6613, 0.1403, 0.7718], ["O", 0.1199, 0.6353, 0.1854], ["B", 0.8009, 0.6896, 0.0058], ["Al", 0.338, 0.9533, 0.7119], ["O", 0.7397, 0.3764, 0.7227], ["Al", 0.8621, 0.1217, 0.4925], ["Al", 0.6234, 0.7227, 0.4411], ["O", 0.2253, 0.6792, 0.5086], ["O", 0.6124, 0.4625, 0.177], ["O", 0.6655, 0.9036, 0.2293], ["O", 0.5895, 0.1098, 0.9638], ["B", 0.3981, 0.1917, 0.6592], ["O", 0.4964, 0.0365, 0.127], ["O", 0.8985, 0.4048, 0.3993], ["Al", 0.4107, 0.9114, 0.083], ["B", 0.2874, 0.8797, 0.2865], ["O", 0.5635, 0.7293, 0.7799], ["O", 0.8526, 0.9603, 0.0136], ["O", 0.8864, 0.4679, 0.1634], ["O", 0.2364, 0.1157, 0.9325], ["B", 0.7081, 0.2263, 0.326], ["Al", 0.531, 0.8317, 0.666], ["O", 0.9418, 0.2284, 0.8006], ["O", 0.4858, 0.8543, 0.9753], ["O", 0.4922, 0.9934, 0.3768], ["O", 0.4932, 0.9603, 0.7457], ["O", 0.1918, 0.9209, 0.6171], ["B", 0.6597, 0.3641, 0.1836], ["O", 0.3593, 0.5107, 0.6387], ["O", 0.865, 0.0082, 0.8217], ["Al", 0.2084, 0.1532, 0.7862], ["O", 0.7082, 0.3297, 0.2809], ["B", 0.092, 0.1968, 0.3981], ["O", 0.1823, 0.1258, 0.3731], ["O", 0.5888, 0.6929, 0.5919], ["B", 0.7322, 0.3278, 0.9992], ["O", 0.1423, 0.2782, 0.7888], ["O", 0.3204, 0.8799, 0.4039], ["O", 0.3785, 0.8587, 0.2155], ["B", 0.1322, 0.3991, 0.9898], ["O", 0.6455, 0.9279, 0.6035], ["B", 0.9153, 0.9885, 0.1086], ["O", 0.326, 0.661, 0.0543], ["O", 0.1464, 0.509, 0.9854], ["Al", 0.5749, 0.7506, 0.9366], ["O", 0.5355, 0.6504, 0.0463], ["O", 0.0307, 0.3497, 0.9411], ["B", 0.0381, 0.2881, 0.8437], ["O", 0.0273, 0.0234, 0.1003], ["O", 0.5517, 0.2999, 0.4402], ["O", 0.8388, 0.1566, 0.6371], ["O", 0.6724, 0.2929, 0.0899], ["O", 0.6465, 0.5522, 0.7291], ["O", 0.3191, 0.1032, 0.6949], ["O", 0.8316, 0.7904, 0.2358], ["O", 0.731, 0.2522, 0.9067], ["B", 0.7271, 0.9148, 0.5096], ["Al", 0.5803, 0.0173, 0.257], ["O", 0.0879, 0.4915, 0.3143], ["B", 0.6004, 0.6493, 0.6982], ["Al", 0.2625, 0.8125, 0.533], ["O", 0.3836, 0.8353, 0.6231], ["Al", 0.9426, 0.079, 0.7203], ["O", 0.422, 0.2704, 0.749], ["O", 0.9169, 0.6901, 0.9928], ["O", 0.5651, 0.4009, 0.6183], ["B", 0.6517, 0.1624, 0.8866], ["O", 0.8587, 0.9807, 0.2107], ["O", 0.4285, 0.2032, 0.045], ["B", 0.6575, 0.4435, 0.6919], ["B", 0.2576, 0.9998, 0.935], ["Al", 0.16, 0.0028, 0.1534], ["O", 0.3529, 0.2615, 0.565], ["O", 0.3752, 0.1835, 0.3282], ["B", 0.1641, 0.5613, 0.2521], ["O", 0.2089, 0.3314, 0.0414], ["O", 0.278, 0.5353, 0.2612]]}, "run_times": ["r²SCAN and HSE06 on the channel's crystal in our DFT code (4 atoms): 11 s on 16 vCPUs (Intel Xeon).", "melt, quench and vibrations of the glass with PET-MAD, 6 runs (125 atoms): 2,730 to 4,845 s each on 4 vCPUs (AMD EPYC).", "r²SCAN relaxation of the glass in our DFT code, 6 runs (125 atoms): 120 to 436 s each on 16 vCPUs (AMD EPYC, Intel Xeon).", "levels of the glass in our DFT code, once with HSE06 and twice with dielectric-dependent PBE0, 6 runs (125 atoms): 251 to 324 s each on 16 vCPUs (AMD EPYC, Intel Xeon).", "melt and quench of the insulator on the channel with PET-MAD, 10 runs (312 atoms): 1,306 to 6,150 s each on 16 vCPUs (AMD EPYC, Intel Xeon).", "r²SCAN relaxation of the stack in our DFT code, 10 runs (402 atoms): 336 to 803 s each on 16 vCPUs (AMD EPYC, Intel Xeon)."]}